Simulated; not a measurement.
{"formula": "Mg2SnSe4", "space_group": "Pnma", "property": "electronic permittivity and Born charges", "method": {"name": "HSE06 perturbation theory, with the ions held, on the structure from r²SCAN+rVV10", "program": "dft", "known_error": "In our tests of HSE06 on 19 crystals without moments, the electronic permittivity was typically 2% from the measured one, and at worst 35% too low."}, "notes": ["Those differ slightly, which adds to the error of any difference between the runs, and can by itself fail a check.", "The indices and the reflectance, at normal incidence, hold well below the gap and above the vibrations, and the polarisability is by Clausius and Mossotti's relation. A single permittivity is a mean over directions, and the single index and the reflectance follow from the mean electronic permittivity. The principal indices are listed lowest first, and the birefringence is their spread.", "Tensors have x along a and y in the plane of a and b, and a Born tensor is that of the atom at its site's listed position, with a row for each direction of the field. An element's sites are numbered in the structure's order.", "The structure's stability wasn't tested in HSE06.", "The values leave out spin–orbit coupling.", "The remaining notes are on the crystal's structure and ground state.", "The gap in r²SCAN+rVV10 is typically 20 to 30% too narrow, by our tests.", "With spin–orbit coupling a gap in r²SCAN+rVV10 is usually too narrow, so it needn't be nearer the real one than the gap without."], "caution": "Some of these results are doubtful; see the notes after them.", "structure": {"cell": {"a": 13.61, "b": 7.88, "c": 6.517}, "sites": [["Mg", "4a", 0, 0, 0], ["Mg", "4c", 0.2314, 0.25, 0.5006], ["Sn", "4c", 0.4116, 0.25, 0.92], ["Se", "4c", 0.0782, 0.25, 0.7562], ["Se", "4c", 0.4076, 0.25, 0.3032], ["Se", "8d", 0.1694, 0.5018, 0.239]], "relaxed_in": "r²SCAN+rVV10", "starting_structure": "a calculated one from the Materials Project"}, "values": {"electronic_permittivity": 6.05, "refractive_index": 2.46, "principal_refractive_indices": [2.382, 2.389, 2.6], "birefringence": 0.219, "reflectance_below_the_gap": 0.178, "electronic_polarisability_Å3_per_formula_unit": 26.2, "electronic_permittivity_tensor": [[5.67, 0, 0], [0, 5.71, 0], [0, 0, 6.76]], "born_charges_e": [{"site": "Mg1", "mean": 2.28, "tensor": [[1.89, -0.56, 0.23], [-0.43, 2.36, -0.32], [-0.25, 0.27, 2.58]]}, {"site": "Mg2", "mean": 2.62, "tensor": [[2.91, 0, 0.13], [0, 2.49, 0], [-0.18, 0, 2.46]]}, {"site": "Sn", "mean": 2.75, "tensor": [[2.33, 0, -0.04], [0, 2.56, 0], [0.03, 0, 3.35]]}, {"site": "Se1", "mean": -1.87, "tensor": [[-2.24, 0, 0.1], [0, -1.42, 0], [0.35, 0, -1.94]]}, {"site": "Se2", "mean": -1.85, "tensor": [[-1.54, 0, -0.04], [0, -1.46, 0], [-0.11, 0, -2.54]]}, {"site": "Se3", "mean": -1.96, "tensor": [[-1.68, 0.2, -0.05], [0.35, -2.26, 0.12], [-0.09, 0.32, -1.96]]}]}, "ground_state": {"method": "r²SCAN+rVV10", "program": "dft", "energy_above_hull_meV_per_atom": 11, "magnetic_order": "none"}, "notes_on_the_results": {"notes": ["The field's k-mesh was a little too coarse. So HSE06's response is corrected by two thirds of the change that r²SCAN shows from that mesh to a converged one, since HSE06's electronic permittivity changed by about that share in our tests. Uncorrected, the mean electronic permittivity is 5.86.", "The remaining notes are on the crystal's structure and ground state.", "The ground state's band edges weren't searched for again with spin–orbit coupling, so its gap with that may be too wide."]}, "run_times": {"this_property": ["HSE06 single point (28 atoms, 8 k-points): 33 s on 16 vCPUs (AMD EPYC).", "HSE06 DFPT permittivity and Born charges with their ground state (28 atoms, 8 k-points): 33 min on 32 vCPUs (AMD EPYC).", "r²SCAN DFPT permittivity and Born charges with their ground state (28 atoms, 8 k-points): 4.2 min on 16 vCPUs (AMD EPYC).", "r²SCAN DFPT permittivity and Born charges with their ground state (28 atoms, 24 k-points, further k-points of its own for the field's response): 13 min on 4 vCPUs (Intel Xeon 6975P-C).", "Together these used 20 vCPU-hours."]}}